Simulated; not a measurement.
{"material": "A free film of body-centred tetragonal (P4₂/mnm) AlN with (100) faces, 7 layers of cations thick, at its crystal's own lattice, bare", "series": ["A free film of body-centred tetragonal (P4₂/mnm) AlN with (100) faces, at its crystal's own lattice, bare. What changes is the thickness.", "A free film of a compound in the phase body-centred tetragonal (P4₂/mnm) with (100) faces, 7 layers of cations thick, at its crystal's own lattice, bare. What changes is the compound."], "method": "Plane-wave PAW DFT in VASP 6.6.1, with static nuclei and a 600 eV cutoff, on a neutral periodic film of Al14N14 with 14 Å of vacuum and a dipole correction. It was cut from the crystal's r²SCAN+rVV10 structure (indexed on a cell of 5.274, 5.274 and 3.097 Å at 90.0°, 90.0° and 90.0°), with a face of 3.097 × 5.274 Å at 90.0°. Energies are on a 4×2 k-mesh that is shifted off Γ. Levels are on a 4×4 one with Γ, which can miss a band's edge, and so are HSE06's energies, as differences from r²SCAN+rVV10's. One-shot HSE06 is HSE06's energy and levels on r²SCAN+rVV10's orbitals, without self-consistency. There is no vibrational energy, substrate or electrode. The learned potential PET-MAD, with an electrostatic term of ours, relaxed 323 arrangements of a face on 2 cuts of the crystal, with the inside held, and then 25 whole films. With its steps, r²SCAN+rVV10 relaxed 1 structure. No larger cell was searched, and no other phase unless the film fell into it. Every atom was free, with no symmetry. The other functionals' values are single points on that structure and on its crystal's. By our own marks, a film keeps its phase if at most a twentieth of its middle layers' bonds break, as few are new, and as vectors they lie within 0.35 Å of the crystal's on average. A bond that moves by over 1.2 Å counts as broken.", "known_errors": ["r²SCAN+rVV10's bare surface energies, as means over Wulff shapes, against 17 measured on oxides, nearly all by calorimetry on powders: 28% off on average (our mark is 25%), and 7 are too large in size; the changes between them are 79% off (mark 50%), and 37 of 49 go the right way. This missed our marks. The measurements disagree too: monoclinic ZrO2 has 3.45 J/m² by its heat of solution (Radha et al., 2009), and 1.93 by that of adsorbing water (Drazin and Castro, 2015).", "r²SCAN+rVV10's shifts of the outer atoms, against 18 from diffraction on TiO2, Al2O3, MgO and ZnO: 64% off on average (our mark is 40%), and 12 are too large in size; 16 of 18 have the right sign. This missed our marks.", "The crystals' ionisation energies in HSE06, one-shot or self-consistent, against 9 from photoemission on oxides and GaN: 7% off on average (our mark is 10%), and 3 are too large in size; the changes between them are 71% off (mark 50%), and 24 of 27 go the right way. This missed our marks.", "A search with twice the effort, from another seed, found a lower form, by over 0.02 J/m², in 0 of 40 bare films that keep their phase. The largest gain was 0.00 J/m², or 0% of their mean surface energy.", "The records give the forms so found, but a film with no such start may have missed as much.", "In PBEsol, Quantum ESPRESSO's energies for each area differ from VASP's by 1.1% on average, in 82 of our bare films.", "On average over the 39 of our bare AlN films that had both, one-shot HSE06 differs from self-consistent HSE06 by 0.2% in the energy for each area, +0.12 eV (+1.9%) in the ionisation energy and +0.01 eV (+0.3%) in the gap."], "thickness_at_the_crystal's_density_nm": 1.85, "r²SCAN+rVV10_phase": "Of the 32 bonds that its middle has as cut, it has broken 0, and it has made 0 new. As vectors they lie 0.03 Å from the crystal's. The coordination there is 4.0. So it keeps its phase.", "energies": {"about": "The film's energy over that of its crystal, for the area of its two faces, so it's their mean.", "surface_energy_J_per_m2": {"r²SCAN+rVV10": 1.938, "r²SCAN": 1.761, "PBEsol": 1.697, "LDA": 1.779, "one-shot HSE06": 1.67, "spread_as_percent_of_the_main_value": 14}, "the_compound's_usual_phase": "wurtzite (P6₃mc)", "the_film's_energy_over_that_phase's_crystal_meV_per_cation": {"r²SCAN+rVV10": 353.8, "r²SCAN": 320.1, "PBEsol": 324.0, "LDA": 340.3, "one-shot HSE06": 309.8}, "its_own_crystal's_part_of_that_meV_per_cation": {"r²SCAN+rVV10": 71.5, "r²SCAN": 63.7, "PBEsol": 76.8, "LDA": 81.2, "one-shot HSE06": 66.6}}, "r²SCAN+rVV10_stress": {"about": "The film's stress beyond its crystal's, as the mean of its two faces. It's positive where a face would shrink, and x is along the cell's first axis.", "surface_stress_N_per_m": {"xx": -2.66, "yy": -3.05, "xy": 0.0}}, "levels_eV": {"the_top's_vacuum_over_the_bottom's": {"r²SCAN+rVV10": 0.0, "r²SCAN": 0.0, "PBEsol": 0.0, "LDA": 0.0}, "about_the_edges": "Against the vacuum beside each face. The film's own edges are its last filled and first empty levels, wherever in the film they lie. The crystal's edges are those of the bulk, placed by the mean potential at the middle layers' cations, so they leave out surface states and confinement.", "the_film's_own_edges": {"r²SCAN+rVV10": {"top": {"ionisation_energy": 5.86, "electron_affinity": 2.09}, "bottom": {"ionisation_energy": 5.86, "electron_affinity": 2.09}, "gap": 3.77}, "one-shot HSE06": {"top": {"ionisation_energy": 6.42, "electron_affinity": 1.96}, "bottom": {"ionisation_energy": 6.42, "electron_affinity": 1.96}, "gap": 4.46}}, "the_crystal's_edges": {"r²SCAN+rVV10": {"top": {"ionisation_energy": 6.21, "electron_affinity": 1.71}, "bottom": {"ionisation_energy": 6.21, "electron_affinity": 1.71}, "gap": 4.5}, "one-shot HSE06": {"top": {"ionisation_energy": 6.78, "electron_affinity": 1.57}, "bottom": {"ionisation_energy": 6.78, "electron_affinity": 1.57}, "gap": 5.2}}}, "r²SCAN+rVV10_structure": {"about": "Coordinations are Hoppe's effective ones, with their weighted bond lengths. An anion's charge is Bader's, with its hydrogens'. A face's anions are those down to 1.2 Å under its outer layer of cations.", "space_group_within_0.05_A": "Pmn2_1", "its_cut_leaves_two_like_faces": true, "the_crystal": {"coordination": 4.0, "bond_A": 1.882, "bader_charge_e": 2.42, "anions": ["4 N on 4 cations at 1.88 Å, -2.42 e"]}, "layers_of_cations_from_the_top": {"coordination": [3.4, 3.9, 4.0, 4.0, 4.0, 3.9, 3.4], "bond_A": [1.831, 1.874, 1.88, 1.881, 1.88, 1.874, 1.831], "bader_charge_e": [2.39, 2.42, 2.42, 2.42, 2.42, 2.42, 2.39]}, "spacings_between_them_A": [2.497, 2.606, 2.627, 2.627, 2.607, 2.497], "their_changes_from_the_crystal's_percent": [-5.3, -1.2, -0.4, -0.4, -1.2, -5.3], "each_face's_anions_and_any_foreign_ones_inside": {"top": ["1 N on 3 cations at 1.79 Å, -2.35 e", "1 N on 4 cations at 1.88 Å, -2.42 e"], "bottom": ["1 N on 3 cations at 1.79 Å, -2.35 e", "1 N on 4 cations at 1.88 Å, -2.42 e"]}, "cell_A": [[3.097, 0.0, 0.0], [0.0, 5.274, 0.0], [0.0, 0.0, 30.2]], "fractional_positions": {"N": "0.9958 0.3237 0.7683; 0.4958 0.8215 0.7499; 0.4958 0.1838 0.6839; 0.9958 0.6851 0.6634; 0.9959 0.3200 0.5979; 0.4959 0.8194 0.5762; 0.4958 0.1859 0.5110; 0.9958 0.6859 0.4890; 0.9959 0.3193 0.4238; 0.4959 0.8200 0.4021; 0.4958 0.1851 0.3366; 0.9958 0.6838 0.3161; 0.9958 0.3214 0.2501; 0.4959 0.8236 0.2317", "Al": "0.9958 0.6545 0.7626; 0.4958 0.1836 0.7493; 0.4958 0.8325 0.6852; 0.9958 0.3232 0.6614; 0.9958 0.6790 0.5997; 0.4959 0.1808 0.5743; 0.4958 0.8249 0.5129; 0.9959 0.3249 0.4871; 0.9959 0.6808 0.4258; 0.4959 0.1789 0.4003; 0.4959 0.8232 0.3386; 0.9958 0.3324 0.3148; 0.9959 0.6835 0.2507; 0.4958 0.1544 0.2374"}}, "run_times": ["a crystal's r²SCAN+rVV10 relaxation in VASP, with steps from PET-MAD (8 atoms): 309 s on 16 vCPUs (AMD EPYC).", "a search of the faces with the learned potential PET-MAD, 3 runs (28 atoms): 104 to 122 s each on 16 vCPUs (AMD EPYC, Intel Xeon).", "a film's r²SCAN+rVV10 relaxation in VASP, with steps from PET-MAD (28 atoms): 388 s on 16 vCPUs (AMD EPYC).", "relaxations with the learned potential PET-MAD (28 atoms): 19 s on 8 vCPUs (AMD EPYC).", "a film's single points in VASP, in r²SCAN+rVV10, r²SCAN, PBEsol and the LDA, with Bader's charges by critic2 (28 atoms): 259 s on 16 vCPUs (Intel Xeon).", "a film's one-shot HSE06 single point in VASP, after one in r²SCAN+rVV10 (28 atoms): 246 s on 16 vCPUs (AMD EPYC).", "a crystal's single points in VASP, in r²SCAN+rVV10, r²SCAN, PBEsol and the LDA, with Bader's charges by critic2, 2 runs (4 to 8 atoms): 163 to 229 s each on 8 vCPUs (AMD EPYC).", "a crystal's one-shot HSE06 single point in VASP, after one in r²SCAN+rVV10, 2 runs (4 to 8 atoms): 73 to 108 s each on 8 vCPUs (AMD EPYC).", "a crystal's single points in VASP, in r²SCAN+rVV10, r²SCAN, PBEsol and the LDA, with Bader's charges by critic2 (8 atoms): 190 s on 16 vCPUs (AMD EPYC).", "a crystal's one-shot HSE06 single point in VASP, after one in r²SCAN+rVV10 (8 atoms): 77 s on 16 vCPUs (Intel Xeon).", "a crystal's r²SCAN+rVV10 relaxation in VASP, with steps from PET-MAD (4 atoms): 162 s on 8 vCPUs (AMD EPYC)."]}